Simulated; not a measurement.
{"formula": "Ca2AgGa4Al3", "space_group": "P-4m2", "property": "electric field gradients and quadrupole couplings", "method": {"name": "r²SCAN", "program": "dft", "known_error": "In our tests on 74 crystals, 83 quadrupole couplings of various elements lay typically 10% from the measured ones, and within 25% four times in five, though small ones can be far off."}, "notes": ["The gradients are for atoms at rest. Vzz is the tensor's principal value of largest size. A coupling is the size of eQVzz/h, for the isotope's tabulated quadrupole moment Q (Stone, IAEA, INDC(NDS)-0833, 2021). A site's number counts its element's sites in the structure's order."], "caution": "Some of these results are doubtful; see the notes after them.", "structure": {"cell": {"a": 4.256, "c": 11.091}, "sites": [["Ca", "2g", 0, 0.5, 0.2491], ["Ag", "1a", 0, 0, 0], ["Ga", "1c", 0.5, 0.5, 0.5], ["Ga", "1d", 0, 0, 0.5], ["Ga", "2g", 0, 0.5, 0.8603], ["Al", "1b", 0.5, 0.5, 0], ["Al", "2g", 0, 0.5, 0.6358]], "relaxed_in": "r²SCAN", "starting_structure": "a calculated one from the Alexandria database"}, "values": {"sites": {"Ca": {"Vzz_1e21_V_per_m2": 0.96, "asymmetry": 0.47, "isotope": "43Ca", "quadrupole_coupling_size_MHz": 0.951, "highest_NQR_line_MHz": 0.199}, "Ag": {"Vzz_1e21_V_per_m2": -3.05, "asymmetry": 0.0}, "Ga1": {"Vzz_1e21_V_per_m2": -6.3, "asymmetry": 0.0, "isotope": "69Ga", "quadrupole_coupling_size_MHz": 26.0, "highest_NQR_line_MHz": 13.0}, "Ga2": {"Vzz_1e21_V_per_m2": -6.53, "asymmetry": 0.0, "isotope": "69Ga", "quadrupole_coupling_size_MHz": 27.0, "highest_NQR_line_MHz": 13.5}, "Ga3": {"Vzz_1e21_V_per_m2": -2.87, "asymmetry": 0.75, "isotope": "69Ga", "quadrupole_coupling_size_MHz": 11.9, "highest_NQR_line_MHz": 6.48}, "Al1": {"Vzz_1e21_V_per_m2": -1.15, "asymmetry": 0.0, "Vzz_axis": "along c", "isotope": "27Al", "quadrupole_coupling_size_MHz": 4.08, "highest_NQR_line_MHz": 1.22}, "Al2": {"Vzz_1e21_V_per_m2": -1.44, "asymmetry": 0.12, "Vzz_axis": "along c (towards a neighbouring Ga)", "isotope": "27Al", "quadrupole_coupling_size_MHz": 5.1, "highest_NQR_line_MHz": 1.53}}}, "ground_state": {"method": "r²SCAN", "program": "dft", "energy_above_hull_meV_per_atom": 39, "magnetic_order": "none"}, "notes_on_the_results": {"notes": ["By Löwdin's projections, Al1's p orbital along the axis of Vzz holds 0.77 electrons, and the two across it 0.73 each on average; Al2's p orbital along the axis of Vzz holds 0.75 electrons, and the two across it 0.72 each on average. These counts move charge from anions to cations, so they compare only between sites with like neighbours, and to about 0.03 electron. In our tests an imbalance of under 0.2 electron followed the gradient poorly.", "At Ca, Ag, Ga1, Ga2 and Ga3, a coarser mesh of k-points may change the gradient by up to a quarter, or by 0.04 × 10²¹ V/m² where it is small."]}, "run_times": {"this_property": ["r²SCAN single point with electric field gradients, 2 runs (10 atoms): 12 s (968 k-points) and 20 s (1,960 k-points) on 16 vCPUs (AMD EPYC).", "r²SCAN single point (10 atoms, 432 k-points): 31 s on 4 vCPUs (AMD EPYC).", "Together these used 11 vCPU-minutes."]}}